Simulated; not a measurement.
{"material": "amorphous SiO₂/largely crystalline HfO₂ with an oxide layer of 50% Dy and 50% Hg", "family": "dipole layers between amorphous silica and largely crystalline hafnia", "design": {"dopant": "Hg", "codopant": "Dy", "share": 50}, "added_cations_1e14_per_cm2": {"Dy": 3.63, "Hg": 3.63}, "method": "Learned potentials made this structure. NEP89 quenched the two films, and PET-MAD relaxed them, and then, with every mass set to 25 u, melted the middle of the stack at 5000 K, held it at 3200 K for 4.5 ps, cooled it to 1400 K in 9 ps and then to 100 K, and relaxed it. r²SCAN in our DFT code at 500 eV (PAW, Γ point, dipole correction) then relaxed it for up to 12 steps, towards 0.12 eV/Å. Atoms tagged 0 stayed where the potentials put them, and those tagged 2 moved as one body. The undoped stacks' and crystalline oxides' values were calculated beforehand in our DFT code, with the same PAW files. A threshold shift is the vacuum step of a blank, which is the same stack with a layer of HfO₂, less this stack's. The learned potential is poor for open 4f shells, so it melted Y in place of Dy, and only the DFT relaxation tells the two apart. There Dy is trivalent, with its 4f electrons held in the core, so their levels are left out of the gap.", "check_against_measurements": "This method missed its check: for six elements, differences between mean shifts were 0.32 V off, where 0.25 was allowed and predicting no change gives 0.44. That supports a large change's direction, and not its size. The other quantities are unchecked. Measured with Dy alone, in other stacks: about −0.25 V from a 1 nm cap, of which an unknown share reached the interface (Van Elshocht et al., Journal of Vacuum Science and Technology B 27, 209, 2009). No measured shift was compared for Hg.", "limits": "There is no silicon channel, gate metal or fixed charge, and the layer was put at the interface by hand. The potentials have no explicit long-range electrostatics. PET-MAD's energies favour large dipoles more than r²SCAN's do, so it probably exaggerates differences between layers. The slab's free faces can set its gap. The melt's height is fixed by an assumed volume for each oxide, which the added thickness mostly repeats.", "note": "This is one small glass. Its step scatters from glass to glass by 0.6 to 1.2 V, depending on the layer, so only the mean of many is a prediction. A state's shares are as our DFT code divides it among the atoms, and another division would give other shares.", "caution": "Some of these results are doubtful; see the notes after them.", "zero_of_the_shifts": "The blank only adds HfO₂ to HfO₂, which should shift nothing, yet its vacuum step lies 0.26 ± 0.05 V from that of the stack with no layer, for an unknown cause. So the zero of these shifts is unsure by about that much, and those from the blank were mostly more negative than the measured ones.", "left_out_of_the_mean_because": "the gap was under 0.2 eV", "r2SCAN": {"vacuum_step_hafnia_less_silica_eV": -0.84, "slab_gap_eV": 0.038, "highest_filled_state_shares": {"O": 0.95, "Si": 0.0, "Hf": 0.04, "Dy": 0.0, "Hg": 0.01}, "lowest_empty_state_shares": {"O": 0.95, "Si": 0.01, "Hf": 0.03, "Dy": 0.01, "Hg": 0.01}, "threshold_shift_V": -0.749, "largest_force_left_eV_per_angstrom": 0.079, "dopants": {"Dy": {"effective_coordination_number": 5.74, "oxygen_bond_angstrom": 2.271, "share_of_its_oxygens_on_Si": 0.5, "share_of_its_oxygens_on_Hf": 0.55}, "Hg": {"effective_coordination_number": 2.12, "oxygen_bond_angstrom": 2.207, "share_of_its_oxygens_on_Si": 0.3, "share_of_its_oxygens_on_Hf": 0.6}}, "Si_O_Si_bridges": 43, "oxygens_on_one_Si": 10, "O_O_bonds": 0}, "structure_from_the_learned_potentials": {"cell_angstrom": [10.5, 10.5, 29.0], "elements": "O Si O O Si O O O O O O O Si Si O O Si Si O O Si O O O O O O Si Si O Si Si O Si Si Si O Si O O O Si Si O O O O O Si Si O O Si Si O O O O O O Si O O O O Si O O O O Si O O O O Hf O O Hf O O O O O O O Hf O O O O O O Hf O O O O Hf O O O Hf Hf O O Hf Hf O O O O O O O O Hf O Hf O Hf Hf O Hf O Hf O Hf O Hf Hf O Hf O O Hf O Hf Hf O O Hf O Hf Dy Hg O Hg O Dy Dy O O O O Dy O Hg Hg O O O", "tags": "111010100010011100000100100111111011000101011111000100100001010010110010122222112211112221212122112212111122211111121222122221212111212122211211111111111111111111", "positions_angstrom": [[2.439, 5.498, 9.889], [1.992, 5.856, 11.394], [0.425, 2.02, 11.666], [10.174, 3.996, 5.17], [2.858, 3.416, 13.209], [6.128, 1.006, 5.648], [5.375, 1.725, 9.862], [4.032, 7.667, 8.271], [0.287, 7.834, 7.486], [8.171, 8.088, 7.836], [6.365, 3.696, 11.851], [9.475, 1.37, 5.561], [5.433, 10.312, 6.542], [3.201, 4.109, 9.455], [9.987, 8.526, 9.801], [8.376, 0.801, 12.718], [9.619, 8.668, 8.236], [2.504, 10.096, 6.804], [2.319, 4.42, 5.549], [2.261, 8.677, 6.002], [0.765, 8.012, 5.942], [6.8, 7.209, 9.824], [1.303, 0.606, 6.431], [10.314, 9.224, 5.331], [1.688, 4.273, 12.0], [5.412, 8.695, 6.225], [7.575, 3.194, 5.472], [4.047, 7.732, 12.784], [5.211, 2.621, 11.28], [4.446, 3.907, 10.405], [6.038, 8.34, 10.74], [7.36, 0.543, 11.48], [10.26, 4.043, 9.786], [4.936, 7.294, 6.967], [7.082, 4.053, 13.273], [0.84, 3.188, 10.7], [6.409, 2.52, 7.774], [6.594, 1.3, 8.836], [6.242, 6.45, 7.414], [2.095, 2.912, 9.712], [8.523, 5.543, 8.394], [0.69, 8.277, 10.89], [10.264, 0.127, 6.215], [7.791, 1.068, 9.925], [3.123, 6.48, 12.303], [3.762, 2.392, 12.27], [5.512, 7.535, 12.044], [7.133, 9.436, 11.201], [9.132, 2.937, 5.879], [0.816, 5.0, 5.802], [6.099, 10.469, 8.025], [2.171, 8.19, 10.191], [6.217, 2.586, 6.149], [9.75, 4.507, 8.268], [0.604, 6.707, 11.445], [9.269, 3.171, 7.483], [0.504, 5.069, 7.4], [4.152, 6.164, 6.091], [0.719, 6.55, 5.238], [4.738, 9.108, 10.09], [3.755, 4.588, 6.321], [6.426, 9.486, 14.214], [2.544, 9.824, 8.396], [3.454, 4.271, 7.885], [0.632, 9.349, 12.055], [7.463, 6.754, 8.407], [3.44, 9.137, 12.429], [6.005, 1.225, 12.126], [3.888, 0.28, 6.401], [4.923, 3.544, 5.823], [3.377, 8.731, 9.285], [9.679, 10.195, 7.678], [5.824, 0.476, 16.235], [2.763, 2.444, 21.81], [0.037, 2.435, 22.005], [4.167, 7.685, 22.3], [2.795, 0.687, 23.761], [8.047, 0.687, 23.761], [6.943, 1.042, 14.532], [0.656, 0.249, 14.504], [0.031, 5.932, 22.009], [8.041, 4.186, 23.776], [1.886, 2.417, 14.041], [3.951, 4.345, 20.158], [6.797, 4.445, 19.521], [5.73, 7.574, 16.484], [9.414, 4.182, 22.3], [2.791, 4.184, 23.77], [0.356, 0.68, 23.82], [0.888, 2.305, 17.319], [2.755, 5.93, 21.813], [5.886, 4.404, 16.846], [8.004, 5.93, 21.815], [8.208, 5.877, 19.659], [8.014, 2.446, 21.814], [0.038, 9.43, 22.001], [9.382, 9.556, 18.114], [4.03, 7.718, 20.147], [1.505, 2.435, 23.392], [8.044, 7.683, 23.765], [1.738, 7.784, 19.221], [5.603, 7.69, 23.83], [5.215, 7.784, 18.422], [10.442, 0.792, 18.438], [9.14, 2.547, 18.194], [9.296, 4.195, 20.224], [4.167, 4.186, 22.3], [6.756, 2.438, 23.397], [5.284, 9.434, 22.008], [10.409, 4.308, 15.574], [8.808, 0.718, 20.084], [1.614, 10.332, 17.694], [9.266, 7.637, 20.233], [9.16, 5.775, 17.861], [3.946, 2.257, 17.574], [0.353, 7.683, 23.825], [5.056, 3.837, 18.451], [5.607, 0.686, 23.822], [9.419, 7.681, 22.297], [5.6, 4.186, 23.829], [8.109, 9.264, 19.642], [4.173, 0.688, 22.296], [2.792, 7.683, 23.767], [6.751, 5.935, 23.4], [5.288, 2.439, 22.007], [7.943, 2.67, 19.745], [5.28, 5.938, 22.014], [2.448, 9.706, 19.521], [2.762, 9.433, 21.812], [2.778, 5.953, 19.612], [4.884, 9.229, 15.511], [6.194, 2.107, 18.981], [1.504, 9.43, 23.392], [8.713, 3.99, 13.217], [8.014, 9.433, 21.813], [10.433, 4.067, 17.54], [0.35, 4.182, 23.826], [9.424, 0.682, 22.295], [6.754, 9.435, 23.394], [4.017, 0.402, 19.974], [0.984, 0.438, 20.052], [1.5, 5.93, 23.396], [4.166, 5.983, 18.134], [5.08, 0.65, 18.209], [2.384, 1.289, 16.173], [9.475, 5.884, 14.579], [4.255, 7.555, 14.377], [7.624, 7.711, 13.949], [3.604, 4.442, 14.126], [2.234, 0.271, 12.906], [9.972, 2.202, 13.836], [1.378, 5.014, 18.532], [6.382, 9.713, 18.837], [4.062, 9.356, 17.641], [8.648, 1.286, 15.297], [5.047, 5.582, 15.347], [6.936, 7.382, 19.325], [0.034, 7.481, 18.036], [9.989, 9.062, 14.242], [3.432, 10.424, 14.836], [6.687, 5.55, 13.87], [6.483, 2.962, 14.325]]}, "structure_after_r2SCAN": {"cell_angstrom": [10.5, 10.5, 29.0], "elements": "O Si O O Si O O O O O O O Si Si O O Si Si O O Si O O O O O O Si Si O Si Si O Si Si Si O Si O O O Si Si O O O O O Si Si O O Si Si O O O O O O Si O O O O Si O O O O Si O O O O Hf O O Hf O O O O O O O Hf O O O O O O Hf O O O O Hf O O O Hf Hf O O Hf Hf O O O O O O O O Hf O Hf O Hf Hf O Hf O Hf O Hf O Hf Hf O Hf O O Hf O Hf Hf O O Hf O Hf Dy Hg O Hg O Dy Dy O O O O Dy O Hg Hg O O O", "tags": "111010100010011100000100100111111011000101011111000100100001010010110010122222112211112221212122112212111122211111121222122221212111212122211211111111111111111111", "positions_angstrom": [[2.308, 5.448, 9.805], [1.895, 5.823, 11.304], [0.383, 1.983, 11.631], [10.174, 3.996, 5.17], [2.787, 3.415, 13.097], [6.128, 1.006, 5.648], [5.353, 1.693, 9.873], [4.032, 7.667, 8.271], [0.287, 7.834, 7.486], [8.171, 8.088, 7.836], [6.241, 3.731, 11.801], [9.475, 1.37, 5.561], [5.433, 10.312, 6.542], [3.11, 4.077, 9.408], [9.927, 8.512, 9.804], [8.384, 0.738, 12.66], [9.619, 8.668, 8.236], [2.504, 10.096, 6.804], [2.319, 4.42, 5.549], [2.261, 8.677, 6.002], [0.765, 8.012, 5.942], [6.785, 7.196, 9.824], [1.303, 0.606, 6.431], [10.314, 9.224, 5.331], [1.63, 4.232, 11.922], [5.412, 8.695, 6.225], [7.575, 3.194, 5.472], [3.932, 7.733, 12.637], [5.13, 2.644, 11.232], [4.356, 3.89, 10.356], [6.0, 8.333, 10.695], [7.364, 0.522, 11.424], [10.215, 4.037, 9.793], [4.936, 7.294, 6.967], [6.921, 4.089, 13.229], [0.787, 3.145, 10.649], [6.409, 2.52, 7.774], [6.594, 1.3, 8.836], [6.242, 6.45, 7.414], [2.029, 2.856, 9.653], [8.523, 5.543, 8.394], [0.634, 8.236, 10.857], [10.264, 0.127, 6.215], [7.798, 1.101, 9.911], [3.067, 6.453, 12.148], [3.715, 2.371, 12.208], [5.435, 7.545, 11.995], [7.092, 9.44, 11.133], [9.132, 2.937, 5.879], [0.816, 5.0, 5.802], [6.099, 10.469, 8.025], [2.105, 8.144, 10.131], [6.217, 2.586, 6.149], [9.75, 4.507, 8.268], [0.519, 6.67, 11.407], [9.269, 3.171, 7.483], [0.504, 5.069, 7.4], [4.152, 6.164, 6.091], [0.719, 6.55, 5.238], [4.702, 9.118, 10.068], [3.755, 4.588, 6.321], [6.321, 9.47, 14.012], [2.544, 9.824, 8.396], [3.454, 4.271, 7.885], [0.564, 9.301, 12.023], [7.463, 6.754, 8.407], [3.337, 9.15, 12.278], [6.036, 1.252, 12.11], [3.888, 0.28, 6.401], [4.923, 3.544, 5.823], [3.343, 8.713, 9.268], [9.679, 10.195, 7.678], [5.661, 0.499, 15.968], [2.657, 2.357, 21.404], [-0.069, 2.349, 21.599], [4.061, 7.598, 21.894], [2.689, 0.6, 23.355], [7.94, 0.6, 23.356], [6.84, 1.008, 14.348], [0.541, 0.325, 14.389], [-0.075, 5.845, 21.603], [7.935, 4.099, 23.37], [1.819, 2.425, 13.927], [3.847, 4.265, 19.754], [6.722, 4.377, 19.118], [5.718, 7.586, 16.191], [9.308, 4.096, 21.895], [2.685, 4.097, 23.365], [0.25, 0.594, 23.414], [0.785, 2.25, 17.052], [2.648, 5.843, 21.407], [5.886, 4.218, 16.466], [7.898, 5.843, 21.409], [8.125, 5.812, 19.277], [7.907, 2.359, 21.409], [-0.069, 9.343, 21.595], [9.235, 9.467, 17.677], [3.897, 7.64, 19.737], [1.398, 2.348, 22.987], [7.937, 7.596, 23.36], [1.65, 7.684, 18.719], [5.496, 7.603, 23.424], [5.156, 7.759, 18.104], [10.29, 0.694, 18.045], [8.982, 2.431, 17.78], [9.234, 4.117, 19.773], [4.061, 4.1, 21.894], [6.649, 2.351, 22.991], [5.177, 9.348, 21.602], [10.331, 4.173, 15.316], [8.72, 0.629, 19.675], [1.512, 10.271, 17.343], [9.208, 7.56, 19.805], [9.04, 5.721, 17.45], [3.859, 2.222, 17.286], [0.246, 7.597, 23.419], [4.986, 3.755, 18.132], [5.501, 0.6, 23.417], [9.313, 7.594, 21.891], [5.494, 4.099, 23.423], [8.019, 9.175, 19.262], [4.066, 0.601, 21.89], [2.685, 7.596, 23.362], [6.645, 5.848, 22.994], [5.182, 2.352, 21.602], [7.85, 2.589, 19.363], [5.174, 5.851, 21.608], [2.332, 9.583, 19.158], [2.655, 9.347, 21.406], [2.702, 5.881, 19.216], [4.748, 9.231, 15.27], [6.07, 2.031, 18.711], [1.397, 9.344, 22.987], [8.533, 3.948, 13.18], [7.907, 9.347, 21.407], [10.308, 3.982, 17.304], [0.243, 4.095, 23.421], [9.318, 0.596, 21.889], [6.647, 9.348, 22.989], [3.868, 0.334, 19.632], [0.843, 0.301, 19.659], [1.393, 5.843, 22.991], [4.139, 5.879, 17.693], [4.967, 0.593, 17.95], [2.317, 1.303, 15.92], [9.374, 5.847, 14.483], [4.026, 7.569, 14.241], [7.562, 7.684, 13.952], [3.491, 4.483, 13.992], [2.058, 0.3, 12.717], [9.924, 2.3, 13.8], [1.286, 4.94, 18.212], [6.272, 9.628, 18.476], [3.949, 9.303, 17.322], [8.52, 1.306, 15.193], [4.835, 5.647, 15.261], [6.833, 7.316, 19.032], [-0.078, 7.427, 17.57], [9.766, 9.205, 14.143], [3.313, 10.416, 14.561], [6.505, 5.56, 13.824], [6.259, 2.942, 14.223]]}, "notes_on_the_results": {"known_limit": "Where our DFT code holds a lanthanide's 4f shell in the core, it uses pslibrary's PAW files with an added f projector. That projector was set by agreement with VASP, so a repeat in VASP isn't wholly independent. "}, "run_times": ["melt and quench of 2 cells with the learned potential PET-MAD, 64 runs (162 atoms): 2,277 to 5,205 s each on 4 vCPUs (AMD EPYC, Intel Xeon).", "r²SCAN relaxation in our DFT code, 122 runs (162 atoms): 187 to 1,549 s each on 16 vCPUs (AMD EPYC, Intel Xeon).", "HSE06 single point in our DFT code, 3 runs (162 atoms): 560 to 1,473 s each on 16 vCPUs (AMD EPYC, Intel Xeon)."]}